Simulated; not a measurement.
{"formula": "Sr2RhRuO8", "space_group": "P1", "property": "piezoelectric response", "method": {"name": "r²SCAN, from the Berry phases and stresses of strained cells, the Born charges and the vibrations at Γ, at 0 K, with those charges from Berry phases, and with the electronic permittivity in HSE06, in its magnetic order", "program": "dft", "known_error": "In our tests of r²SCAN on three crystals like wurtzite, d₃₃ was 2 to 20% from the measured one, and a soft crystal's coefficients, or those whose electrons' and atoms' parts largely cancel, can be much further off; none of those tests was on a magnet."}, "notes": ["Perturbation theory here doesn't take r²SCAN with spin, so the electronic permittivity, on which k² and g rest in part, is HSE06's. In our tests HSE06's electronic permittivity was 5% below the measured one in MnO, and 7 to 25% below PBEsol+U's in four oxides.", "The coefficients are the independent ones of one domain, in Voigt's notation, with x along a and y in the plane of a and b. e is for a held strain, and d for a free crystal. Both change sign in the inverted crystal.", "The remaining notes are on the crystal's structure and ground state.", "The ground state leaves out spin–orbit coupling, which is strong on Rh and Ru, and can change or remove the moments, and with them the order and any gap.", "r²SCAN can choose the wrong magnetic order, or give one to a crystal that really has none."], "caution": "The crystal's structure or ground state is in some doubt; see the notes after the results.", "values": {"largest_longitudinal_e_C_per_m2": 1.42, "largest_longitudinal_d_pC_per_N": 16.9, "largest_shear_d_pC_per_N": 30.9, "size_of_hydrostatic_d_pC_per_N": 3.1, "largest_longitudinal_g_mV_m_per_N": 94.5, "largest_thickness_coupling_k2_percent": 7.0, "largest_shear_thickness_coupling_k2_percent": 12.7, "largest_clamped_film_e31f_C_per_m2": 0.99, "largest_harvesting_figure_GPa": 11.2, "e_C_per_m2": {"e11": 0.26, "e12": -0.47, "e13": 0.14, "e14": -0.3, "e15": -0.13, "e16": -0.01, "e21": -0.26, "e22": 1.35, "e23": 0.11, "e24": -0.11, "e25": -0.27, "e26": -0.17, "e31": -0.08, "e32": 0.06, "e33": -0.1, "e34": 0.0, "e35": -0.01, "e36": -0.09}, "d_pC_per_N": {"d11": 8.3, "d12": -7.0, "d13": 0.6, "d14": -7.5, "d15": -3.1, "d16": -0.7, "d21": -11.5, "d22": 16.0, "d23": -2.2, "d24": -0.7, "d25": -7.0, "d26": -3.7, "d31": -0.6, "d32": 1.5, "d33": -1.4, "d34": -0.2, "d35": 0.5, "d36": -3.4}}, "structure": {"cell": {"a": 5.275, "b": 5.995, "c": 6.172, "alpha": 76.57, "beta": 68.54, "gamma": 75.9}, "sites": [["Sr", "1a", 0, 0, 0], ["Sr", "1a", 0.2584, 0.3503, 0.3197], ["Rh", "1a", 0.6307, 0.1909, 0.656], ["Ru", "1a", 0.6192, 0.6839, 0.6522], ["O", "1a", 0.3992, 0.5248, 0.5922], ["O", "1a", 0.4082, 0.1596, 0.9731], ["O", "1a", 0.4079, 0.9822, 0.6015], ["O", "1a", 0.4633, 0.6384, 0.9607], ["O", "1a", 0.8001, 0.234, 0.3279], ["O", "1a", 0.8384, 0.8858, 0.7083], ["O", "1a", 0.8665, 0.3596, 0.7115], ["O", "1a", 0.8716, 0.6943, 0.3662]], "relaxed_in": "r²SCAN", "starting_structure": "a calculated one from the Alexandria database"}, "ground_state": {"method": "r²SCAN", "program": "dft", "energy_above_hull_meV_per_atom": 117, "magnetic_order": "antiferromagnetic"}, "notes_on_the_results": {"notes": ["Elastic constants, with the atoms free and no field: C₁₁ = 70.2, C₁₂ = 43.3, C₁₃ = 46.2, C₂₂ = 124, C₂₃ = 51.5, C₃₃ = 122, C₄₄ = 45.0, C₅₅ = 33.1 and C₆₆ = 31.9 GPa, among others.", "The longitudinal e is largest in size along (x, y, z) = (−0.16, 0.99, 0.00), at +1.42 C/m². Of that, +0.24 comes from the electrons with the atoms held, and +1.18 from the atoms' shifts, to which the vibration at 259 cm⁻¹ (57% O and 31% Ru, by kinetic energy) gives +0.79.", "A plate's most nearly longitudinal thickness vibration has a coupling k² of up to 7.0%, with the plate's normal along (x, y, z) = (−0.42, 0.91, 0.00). Along it, the static permittivity with the cell held is 24.5, and the stiffness against stretching is 104 GPa. A shear thickness vibration's k² is up to 12.7%, with the normal along (x, y, z) = (−0.84, 0.53, 0.08). Its motion is along (x, y, z) = (0.73, 0.68, −0.02), with an e of 0.65 C/m² in size and a stiffness at zero field of 25.7 GPa. The static permittivity along that normal is 12.9.", "In a film that its substrate holds in the plane, the transverse coefficient e₃₁,f, which is the charge on its faces for a stretch in the plane, is up to 0.99 C/m² in size, with the film's normal along (x, y, z) = (0.93, −0.32, 0.19). With that normal, e₃₁,f is −0.99 C/m² for a stretch along (x, y, z) = (0.24, 0.91, 0.34), against +0.15 for one across that. Of the −0.99, −0.17 comes from the electrons with the atoms held, and −0.82 from the atoms' shifts. The harvesting figure e₃₁,f²/ε is up to 11.2 GPa, with the normal along (x, y, z) = (0.91, −0.30, 0.29), where e₃₁,f is 0.98 C/m² in size and the film's relative permittivity is 9.7.", "In size, the largest longitudinal d is 16.9 pC/N, along (x, y, z) = (−0.14, 0.99, 0.06). The largest voltage coefficient g of a plate with electrodes on its faces, which is d over the free crystal's permittivity, both along its normal, is 94.5 mV m/N, along (x, y, z) = (0.97, −0.21, 0.15). The largest shear coefficient of any cut is 30.9 pC/N in size, with the field along (x, y, z) = (−0.69, 0.73, 0.00), and the shear in a plane that contains the field. The hydrostatic coefficient, which is the polarisation that an equal pressure on all sides gives, is 3.1 pC/N in size.", "For comparison, the crystal was relaxed again and calculated wholly in PBEsol, with a U of 3.5 eV on Rh and 3.5 eV on Ru. Its volume there is 1.9% smaller. Its gap on the k-mesh is then 0.31 eV. That gives a largest longitudinal e of 1.17 C/m² and d of 18.7 pC/N. That relaxation, and any run in PBEsol with phonons or Berry phases, count in this record's times, but not in its values.", "The remaining notes are on the crystal's structure and ground state.", "The crystal's relaxation began in space group P-1 with 12 atoms in the primitive cell, and didn't keep that symmetry.", "Against the structure on which the magnetic orders were first compared, the lowest one's relaxation strains the crystal by up to 1.7% and shifts atoms by up to 0.24 Å.", "Without a U, the gap in r²SCAN of a compound with moments on an open d shell can be several times too narrow."]}, "run_times": {"this_property": ["r²SCAN finite-difference Γ-point phonons with their ground state (24 atoms, 112 k-points, spin-polarised): 43 min on 16 vCPUs (Intel Xeon).", "r²SCAN single point with Berry-phase polarisation, 86 runs (24 atoms, spin-polarised): from 26 s to 5.2 min (both of those: 175 k-points) on 16 vCPUs, summing to 2.7 h.", "HSE06 single point (24 atoms, 30 k-points, spin-polarised): 1.9 min on 16 vCPUs (Intel Xeon).", "HSE06 DFPT permittivity and Born charges with their ground state (24 atoms, 30 k-points, further k-points of its own for the field's response, spin-polarised): 27 min on 32 vCPUs (Intel Xeon).", "PBEsol+U single point, 8 runs (24 atoms, spin-polarised): from 17 s to 32 s (both of those: 32 k-points) on 16 vCPUs, summing to 3.1 min.", "PBEsol+U single point, 6 runs (24 atoms, 18 k-points, spin-polarised, light settings): 17 to 41 s each on 4 vCPUs (Intel Xeon), summing to 3.4 min.", "PBEsol+U search for the lowest filling of the orbitals, 2 runs (24 atoms, 8 k-points, spin-polarised, light settings): 13 to 20 s each on 4 vCPUs (Intel Xeon).", "PBEsol+U relaxation (24 atoms, 60 k-points, spin-polarised, 8 steps): 25 s on 16 vCPUs (AMD EPYC).", "PBEsol+U single point with band energies, 2 runs (24 atoms, 112 k-points, spin-polarised): 55 s (bands at 218 k-points) and 79 s (bands at 68 k-points) on 16 vCPUs.", "PBEsol+U DFPT Γ-point phonons, permittivity and Born charges with their ground state (24 atoms, 112 k-points, further k-points of its own for the field's response, spin-polarised): 19 min on 16 vCPUs (Intel Xeon).", "PBEsol+U single point with Berry-phase polarisation, 13 runs (24 atoms, 270 k-points, spin-polarised): 34 s to 2.1 min each on 16 vCPUs, summing to 17 min.", "Together these used 81 vCPU-hours."]}}